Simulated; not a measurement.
{"formula": "SrAl4O7", "space_group": "C2/c", "property": "relaxed structure and formation energy", "method": {"name": "r²SCAN", "program": "dft", "known_error": "On oxides and halides in our tests, it missed measured formation enthalpies by 0.07 eV per atom and volumes by 1% on average. Its competing phases and elements may have used one too. Put on one zero, their energies agreed within 0.13 meV per atom in nine of ten, but about one magnetic run in fifty ended in another state."}, "notes": ["A learned potential took the relaxation's first steps, and DFT finished it. No distortion of lower symmetry was looked for, except any that an order of spins or orbitals brings, so the crystal may be unstable against one.", "The hull is built from a list of measured and predicted phases of these elements, in the same method. Most of those were relaxed by a learned potential and then loosely by DFT, which in a few left the potential's cell as it was.", "A label such as Al1 counts that element's sites, in the structure's order.", "The formation energy is relative to fcc Sr (ferromagnetic in r²SCAN, unlike the real metal; the moments lower that metal by about 8 meV per Sr atom), fcc Al and O₂ molecules.", "The gap in r²SCAN is typically 20 to 30% too narrow, by our tests."], "structure": {"cell": {"a": 13.059, "b": 9.03, "c": 5.549, "beta": 106.18}, "sites": [["Sr", "4e", 0, 0.1894, 0.25], ["Al", "8f", 0.1215, 0.4402, 0.7654], ["Al", "8f", 0.1685, 0.0867, 0.7942], ["O", "4e", 0, 0.475, 0.25], ["O", "8f", 0.119, 0.0377, 0.045], ["O", "8f", 0.1249, 0.259, 0.6704], ["O", "8f", 0.1903, 0.445, 0.0971]], "relaxed_in": "r²SCAN", "before_relaxation": {"source": "a measured one from the Crystallography Open Database", "space_group": "C2/c", "cell": {"a": 13.04, "b": 9.01, "c": 5.55, "beta": 106.5}, "sites": [["Sr", "4e", 0, 0.19, 0.25], ["Al", "8f", 0.122, 0.441, 0.757], ["Al", "8f", 0.169, 0.086, 0.795], ["O", "4e", 0, 0.474, 0.25], ["O", "8f", 0.117, 0.048, 0.044], ["O", "8f", 0.127, 0.26, 0.675], ["O", "8f", 0.188, 0.447, 0.098]]}}, "values": {"formation_energy_eV_per_atom": -3.317, "energy_above_hull_meV_per_atom": 13, "cohesive_energy_eV_per_atom": 6.32, "band_gap_eV": 4.47, "gap_is_direct": true, "least_direct_gap_eV": 4.47, "density_g_per_cm3": 3.25, "volume_Å3_per_atom": 13.09, "magnetic_order": "none", "dimensions_of_bonding": 3, "is_polar": false, "nearest_neighbours_Å": {"Al–O": 1.72, "Sr–O": 2.53}, "neighbours": {"Sr": "7 O at 2.53 to 2.81 Å", "Al1 and Al2": "4 O at 1.72 to 1.81 Å [AlO₄ tetrahedron, angles 103 to 120°]", "O1 and O3": "2 Al at 1.72 to 1.74 Å (128 to 140° apart) and 1 Sr at 2.53 to 2.58 Å", "O2": "2 Al at 1.75 and 1.76 Å (131° apart) and 2 Sr at 2.56 and 2.81 Å", "O4": "3 Al (2 at 1.80 and 1 at 1.81 Å)"}, "shortest_distances_of_other_pairs_Å": {"Al–Al": 2.98, "Sr–Al": 3.29}, "lowest_mixture_of_other_formulas": [{"formula": "Sr4Al14O25", "space_group": "Pmma", "share_of_atoms": 0.843, "formation_energy_eV_per_atom": -3.331, "structure_is_from": "the Materials Project"}, {"formula": "SrAl12O19", "space_group": "P6_3/mmc", "share_of_atoms": 0.157, "formation_energy_eV_per_atom": -3.321, "structure_is_from": "the Materials Project"}], "energy_above_that_mixture_meV_per_atom": 13}, "measured": ["Measured at an unlisted temperature: a = 13.040 Å, b = 9.010 Å, c = 5.550 Å and β = 106.50° (Acta Crystallographica, 1958; COD 9007445). The relaxed volume is 0.5% larger. In the measured cell, the relaxed fractional coordinates put every atom within 0.10 Å of its measured place.", "The measured first step of the 4f–5d absorption, at the band's low-energy edge, of dilute Eu²⁺ in this crystal is 3.1 eV (assessed by Dorenbos, Journal of Materials Chemistry C, 2023).", "The measured Stokes shift of dilute Eu²⁺ in this crystal is 0.47 eV (assessed by Dorenbos, Journal of Materials Chemistry C, 2023).", "The measured 5d–4f emission of dilute Eu²⁺ in this crystal is 2.63 eV, from absorption less the Stokes shift (assessed by Dorenbos, Journal of Materials Chemistry C, 2023).", "Measured on SrAl4O7 (β, orthorhombic, Cmme): density 4.84 g/cm³ (single crystal, X-ray density, phase prepared at high pressure).", "Measured on SrAl4O7 (C2/c): optical gap 5.11 eV (powder, doped with 15% Dy3+, combustion synthesis, UV absorption).", "Measured: volume 13.03 Å³/atom (diffraction)."], "notes_on_the_results": {"notes": ["Through its 7 O, Sr shares edges with 2 Sr and 4 Al, and corners with 6 Al. Through its 4 O, Al1 shares corners with 2 Sr and 6 Al (Al–O–Al 111 to 140°). Through its 4 O, Al2 shares edges with 2 Sr, and corners with 1 Sr and 5 Al (Al–O–Al 121 to 140°).", "Learned potentials relaxed some other structures of this formula and put them higher, and DFT didn't calculate them. The nearest is in space group Cmme, and is estimated to lie about 130 meV per atom higher.", "The relaxed crystal is itself among the listed phases, one from the Materials Project, and the Materials Project or the COD lists a sample in its space group.", "No moments survive from a start with parallel spins.", "The band gap is direct, at Γ."]}, "run_times": {"relaxation_and_ground_state": ["r²SCAN single point, 2 runs (24 atoms): 15 s (135 k-points) and 16 s (32 k-points, spin-polarised) on 4 vCPUs.", "r²SCAN relaxation (24 atoms, 32 k-points, 5 steps): 13 s on 4 vCPUs (Intel Xeon Platinum 8375C).", "r²SCAN single point with band energies, 2 runs (24 atoms, 32 k-points): 15 s (bands at 78 k-points) and 16 s (bands at 5 k-points) on 4 vCPUs.", "Together these used 5.0 vCPU-minutes."]}}